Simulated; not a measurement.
{"formula": "CrNi2B4", "space_group": "Immm", "property": "altermagnetism and spin splitting", "method": {"name": "r²SCAN", "program": "dft", "known_error": "Its classing of a given order agreed with a second analysis for all 137 antiferromagnets in our tests, so it is as sure as the calculated order and structure."}, "notes": ["The remaining notes are on the crystal's structure and ground state.", "r²SCAN puts the magnetic metals Cr, Fe and Co too low in energy beside many of their compounds, so one that has been made can seem unstable, most of all where that element is among its competing phases.", "r²SCAN can give a metal moments that are too large, or that the real one lacks, and can choose the wrong order."], "structure": {"cell": {"a": 2.99, "b": 2.946, "c": 12.463}, "sites": [["Cr", "2a", 0, 0, 0], ["Ni", "4j", 0.5, 0, 0.3109], ["B", "4i", 0, 0, 0.4308], ["B", "4j", 0.5, 0, 0.1437]], "relaxed_in": "r²SCAN", "starting_structure": "a calculated one, made by putting other elements into a structure from the Materials Project or the Crystallography Open Database and relaxing it with the learned potential PET-OMat"}, "values": {"is_altermagnet": false, "largest_spin_moment_within_a_sphere_μB": 1.76}, "ground_state": {"method": "r²SCAN", "program": "dft", "energy_above_hull_meV_per_atom": 11, "magnetic_order": "antiferromagnetic"}, "notes_on_the_results": {"notes": ["In the calculated order, spins are opposed in all of the Cr–Cr pairs at 2.95 Å and in all at 2.99 Å. The real crystal's pattern can be another.", "It isn't an altermagnet, since a translation takes one spin's atoms to the other's, which makes the two spins' bands the same at every k-point. None of the orders that were searched is one."]}}